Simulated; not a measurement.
{"formula": "Y5N", "space_group": "R-3m", "property": "a calculation that gave no result", "of": {"calculation": "the Raman spectrum"}, "method": {"name": "the Raman spectrum, for the crystal as relaxed in r²SCAN", "program": "dft"}, "notes": ["The remaining notes are on the crystal's structure and ground state.", "r²SCAN can give a metal moments that are too large, or that the real one lacks, and can choose the wrong order."], "caution": "The crystal's structure or ground state is in some doubt; see the notes after the results.", "structure": {"cell": {"a": 3.547, "c": 44.888}, "sites": [["Y", "3a", 0, 0, 0], ["Y", "6c", 0, 0, 0.1961], ["Y", "6c", 0, 0, 0.3988], ["N", "3b", 0, 0, 0.5]], "relaxed_in": "r²SCAN", "starting_structure": "a calculated one, made by putting other elements into a structure from the Materials Project or the Crystallography Open Database and relaxing it with the learned potential PET-OMat"}, "ground_state": {"method": "r²SCAN", "program": "dft", "energy_above_hull_meV_per_atom": 69, "magnetic_order": "ferrimagnetic"}, "notes_on_the_results": {"notes": ["The electrons settled in another magnetic state.", "The remaining notes are on the crystal's structure and ground state.", "In its magnetic order, a distortion shifts atoms by up to 0.02 Å, which is averaged out in the structure that is given."]}, "run_times": {"this_calculation": ["r²SCAN finite-difference Γ-point phonons with their ground state (6 atoms, 675 k-points, spin-polarised): 4.7 min on 16 vCPUs (AMD EPYC)."]}}